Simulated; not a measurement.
{"formula": "Ti3Pt5", "space_group": "Fmmm", "property": "plasma frequency and Fermi velocity", "method": {"name": "r²SCAN", "program": "The DFT code and BoltzTraP2 26.3.1", "known_error": "In our tests on 28 metals, its plasma frequencies missed the measured ones by 13% in the median and were mostly too high, most of all in the magnets Fe and FeSn, at 1.7 and 2.6 times the measured."}, "notes": ["BoltzTraP2 interpolated the bands from 1010 irreducible k-points. The sums over the Fermi surface are at 300 K, without spin–orbit coupling. The plasma frequency is Drude's, unscreened. All electrons are taken to have one mean free path λ, which isn't calculated. Correlations that make electrons heavier are left out.", "These are the figures of the magnetic order that is given, and can change much with that order.", "The remaining notes are on the crystal's structure and ground state.", "r²SCAN can give a metal moments that are too large, or that the real one lacks, and can choose the wrong order."], "caution": "The crystal's structure or ground state is in some doubt; see the notes after the results.", "values": {"plasma_frequency_eV": 2.64, "rms_fermi_velocity_1e5_m_per_s": 3.0, "resistivity_times_mean_free_path_1e-16_ohm_m2": 25.7, "lowest_plasma_frequency_eV": 2.09, "highest_plasma_frequency_eV": 3.48, "resistivity_times_mean_free_path_along_best_axis_1e-16_ohm_m2": 14.6, "resistivity_times_mean_free_path_along_worst_axis_1e-16_ohm_m2": 47.3}, "structure": {"cell": {"a": 5.556, "b": 7.81, "c": 11.26}, "sites": [["Ti", "4a", 0, 0, 0], ["Ti", "8i", 0, 0, 0.2637], ["Pt", "4b", 0, 0, 0.5], ["Pt", "16j", 0.25, 0.25, 0.1273]], "relaxed_in": "r²SCAN", "starting_structure": "a calculated one from the Alexandria database"}, "ground_state": {"method": "r²SCAN", "program": "dft", "energy_above_hull_meV_per_atom": 68, "magnetic_order": "antiferromagnetic", "kind_of_order_is_decided_in_this_method": false}, "notes_on_the_results": {"notes": ["The plasma frequency is 3.48 eV along a, 2.11 along c and 2.09 along b, with a root mean square of 2.64. On their own k-mesh, these sums have 0.45 states per eV and atom at the Fermi level.", "The resistivity times λ is 14.6 × 10⁻¹⁶ Ω m² along a, 37.2 along c and 47.3 along b, with a harmonic mean of 25.7.", "The remaining notes are on the crystal's structure and ground state.", "The crystal lies 68 meV per atom above another structure of this formula, a measured one (COD 1522192) in space group Ibam.", "The magnetic order is undecided, since the lowest states are too close to rank with confidence."]}, "run_times": {"this_property": ["r²SCAN single point with band energies, 9 runs (16 atoms, 540 k-points, spin-polarised): from 74 s (bands at 66 k-points) to 2.7 min (bands at 320 k-points) on 16 vCPUs (Intel Xeon), summing to 18 min.", "BoltzTraP2, band interpolation and Boltzmann transport, 4 runs (16 atoms, 18 bands): from 6 s (66 irreducible k-points) to 13 s (1,010 irreducible k-points) on 4 vCPUs (AMD EPYC), summing to 34 s.", "Together these used 4.9 vCPU-hours."]}}